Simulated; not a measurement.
{"formula": "ZnSe", "space_group": "F-43m", "property": "the cohesive energy, and the share of it that comes from correlation", "method": {"name": "AFQMC on cohesion, starting from the crystal as relaxed in r²SCAN", "program": "Our DFT code; VASP 6.6.1", "as_run": ["Our DFT code calculated the energy by auxiliary-field quantum Monte Carlo (AFQMC) for the structure that r²SCAN relaxed, in a supercell of 8 atoms at one k-point, with a basis made from PBEsol's orbitals. VASP carried it to the infinite crystal by the random-phase approximation (RPA) on Hartree–Fock orbitals."], "by_quantity": ["cohesive energy: AFQMC"], "in_general": "Auxiliary-field quantum Monte Carlo (AFQMC), without a constraint, in a supercell of up to 168 electrons, carried to the infinite crystal by Hartree–Fock and the random-phase approximation (RPA). It leaves out vibrations and spin–orbit coupling. Our DFT code does the random walk, with harder atomic datasets than a ground state's, at their own cutoff. VASP gives Hartree–Fock and the RPA. Our own scripts choose the supercells, extrapolate in the basis and the k-mesh, and add the parts.", "caveats": ["The error is judged from tests against measurements, the walk's noise and the supercell's shape."]}, "notes": ["Our DFT code calculated the energy by auxiliary-field quantum Monte Carlo (AFQMC) for the structure that r²SCAN relaxed, in a supercell of 8 atoms at one k-point, with a basis made from PBEsol's orbitals. VASP carried it to the infinite crystal by the random-phase approximation (RPA) on Hartree–Fock orbitals.", "All of these leave out spin–orbit coupling, which lowers a free atom of Se. That would make a measured cohesive energy lower by up to 0.06 eV per atom, which the error doesn't include.", "The error is judged from tests against measurements, the walk's noise and the supercell's shape. Much of it cancels between two forms of one formula, whose corrections have differed by about 0.02 eV per atom in our runs. The walk had 234 orbitals, and was carried to a complete basis by walking with more for each electron in a cell of 2 atoms."], "caution": "Some of these results are doubtful; see the notes after them.", "values": {"cohesive_energy_by_AFQMC_in_eV_per_atom": 2.88, "correction_by_AFQMC_to_the_cohesive_energy_in_eV_per_atom": 0.03, "share_of_the_cohesive_energy_that_comes_from_correlation_in_%": 39}, "structure": {"cell": {"a": 5.666}, "sites": [["Zn", "4a", 0, 0, 0], ["Se", "4c", 0.25, 0.25, 0.25]], "relaxed_in": "r²SCAN", "starting_structure": "a measured one from the Crystallography Open Database"}, "notes_on_the_results": {"notes": ["Cohesive energy by AFQMC: 2.88 ± 0.06 eV per atom, from free atoms that are calculated in the same way, without zero-point motion.", "r²SCAN itself gives 2.85 eV per atom, so the correction by AFQMC is 0.03 ± 0.06.", "That correction is no more than its error, so it doesn't settle whether the two methods disagree.", "On the same structure, Hartree–Fock gives 1.76 eV per atom, and with the RPA's correlation on its orbitals it gives 2.62. The walk adds 0.26 to that, since the RPA overstates the free atoms' correlation more than the crystal's. So correlation gives 39 ± 1% of the cohesive energy."], "on_the_method": {"uncertainty_of_the_calculation": {"cohesive energy": "0.06 eV per atom"}}}, "run_times": {"this_calculation": ["Our DFT code, PBEsol ground state (2 atoms, 80 k-points): 1 s on 4 vCPUs (Intel Xeon).", "Our DFT code, free-projection AFQMC energy with its PBEsol orbitals (8 atoms, 1 k-point, 72 correlated electrons, 234 orbitals, statistical error of 1.5 meV per atom): 22 min on 32 vCPUs (Intel Xeon).", "Our DFT code, free-projection AFQMC energy with its PBEsol orbitals, 3 runs (2 atoms, 1 k-point, 18 correlated electrons): from 62 s (59 orbitals, statistical error of 1.7 meV per atom) to 8.3 min (207 orbitals, statistical error of 1.9 meV per atom) on 16 vCPUs (Intel Xeon), summing to 12 min."]}}